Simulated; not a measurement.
{"formula": "Na5ReO6", "space_group": "C2/m", "property": "Seebeck coefficient against doping and temperature", "of": {"carriers": "electrons"}, "method": {"name": "Boltzmann equation at a constant relaxation time, on r²SCAN's bands with spin–orbit coupling", "program": "The DFT code and BoltzTraP2 26.3.1", "known_error": "In our only tests with gaps over 1 eV in r²SCAN, on three oxides and TiCoSb, whose gaps reach 2.2 eV, it fell short of all 14 measured coefficients, typically by a third."}, "notes": ["BoltzTraP2 interpolated the bands from 134 k-points that symmetry leaves distinct, and misses further points near the edges by about 1 meV.", "Each mass is that of one parabolic band with as many electrons and the same conductivity or Seebeck coefficient.", "The values without an axis are for grains of all orientations side by side. In so low a symmetry the axes are the conductivity's principal ones, which are found anew at each doping and temperature.", "While one sign of carrier conducts, the coefficient depends on how the relaxation time changes with energy, and not on its length. The second set of values has scattering in proportion to the density of states, which in doped crystals missed measurements by more, nearly always falling short, and sometimes had the wrong sign.", "Doping only moves the Fermi level in the static crystal's bands, which is crude at 10²¹ per cm³. Phonon drag and polarons are left out, and whether the crystal can be so doped or so heated isn't calculated.", "The remaining notes are on the crystal's structure and ground state.", "The gap in r²SCAN is typically 20 to 30% too narrow, by our tests."], "caution": "Some of these results are doubtful; see the notes after them.", "values": {"net_doping_per_cm3": [1e+18, 1e+19, 1e+20, 1e+21], "seebeck_coefficient_microvolt_per_K": {"300 K": [-671, -473, -280, -113], "600 K": [-758, -560, -362, -170], "900 K": [-794, -595, -397, -199]}, "seebeck_coefficient_with_scattering_by_density_of_states_microvolt_per_K": {"300 K": [-589, -391, -201, -43], "600 K": [-691, -493, -296, -108], "900 K": [-743, -545, -347, -152]}, "seebeck_coefficient_by_axis_microvolt_per_K": {"best conducting": {"300 K": [-681, -483, -290, -126], "600 K": [-769, -571, -373, -181], "900 K": [-800, -602, -404, -205]}, "second": {"300 K": [-671, -474, -280, -109], "600 K": [-748, -550, -352, -156], "900 K": [-781, -582, -384, -184]}, "third": {"300 K": [-654, -456, -262, -93], "600 K": [-749, -550, -353, -165], "900 K": [-794, -595, -397, -202]}}, "conductivity_over_relaxation_time_1e18_per_ohm_m_s": {"300 K": [0.011, 0.11, 1.1, 8.7], "600 K": [0.0068, 0.068, 0.67, 5.7], "900 K": [0.0045, 0.045, 0.44, 3.9]}, "conductivity_over_relaxation_time_by_axis_1e18_per_ohm_m_s": {"best conducting": {"300 K": [0.015, 0.15, 1.4, 12], "600 K": [0.0097, 0.097, 0.95, 8.4], "900 K": [0.0066, 0.066, 0.65, 5.9]}, "second": {"300 K": [0.01, 0.1, 0.98, 7.8], "600 K": [0.0059, 0.059, 0.57, 4.8], "900 K": [0.0036, 0.036, 0.36, 3.1]}, "third": {"300 K": [0.0094, 0.093, 0.89, 6.2], "600 K": [0.005, 0.05, 0.49, 4.0], "900 K": [0.0032, 0.032, 0.31, 2.8]}}, "fermi_level_above_the_conduction_band_bottom_eV": {"300 K": [-0.14, -0.08, -0.01, 0.07], "600 K": [-0.35, -0.23, -0.11, 0.03], "900 K": [-0.58, -0.4, -0.22, -0.03]}, "conductivity_mass_in_electron_masses": {"300 K": [2.5, 2.5, 2.6, 3.2], "600 K": [4.1, 4.1, 4.2, 4.9], "900 K": [6.3, 6.3, 6.4, 7.2]}, "seebeck_mass_in_electron_masses": {"300 K": [3.9, 4.0, 4.0, 4.2], "600 K": [3.9, 3.9, 3.9, 3.7], "900 K": [3.4, 3.4, 3.4, 3.2]}, "highest_power_factor_over_relaxation_time_1e10_W_per_m_K2_s": {"300 K": 12, "600 K": 17, "900 K": 15}, "doping_at_that_power_factor_per_cm3": {"300 K": 5e+20, "600 K": 8e+20, "900 K": 1e+21}, "seebeck_coefficient_at_that_power_factor_microvolt_per_K": {"300 K": -158, "600 K": -189, "900 K": -199}, "gap_of_these_bands_eV": 2.64}, "structure": {"cell": {"a": 5.639, "b": 9.668, "c": 5.564, "beta": 110.62}, "sites": [["Na", "2a", 0, 0, 0], ["Na", "4g", 0, 0.3271, 0], ["Na", "4h", 0, 0.1662, 0.5], ["Re", "2d", 0, 0.5, 0.5], ["O", "4i", 0.2968, 0, 0.7045], ["O", "8j", 0.2088, 0.3613, 0.7136]], "relaxed_in": "r²SCAN", "starting_structure": "a calculated one from the Materials Project"}, "ground_state": {"method": "r²SCAN", "program": "dft", "energy_above_hull_meV_per_atom": 0, "magnetic_order": "none"}, "notes_on_the_results": {"notes": ["The bands have a gap of 2.64 eV, against a gap of 2.73 eV without spin–orbit coupling.", "Within 0.3 eV of their bottom, the conduction bands have minima at the zone-boundary point k = (0.5, 0.5, −0.5) (2 valleys), at the zone-boundary point k = (0, 1, 0) (one valley, 0.02 eV higher) and at Γ (one valley, 0.10 eV higher). Here k is in the reciprocal axes of the conventional cell. Valleys with a barrier of under 15 meV between them count as one.", "The highest power factor is sought among the dopings of 10¹⁷ to 10²¹ per cm³ that give the coefficient the carriers' own sign, and leave the Fermi level within 0.5 eV of the gap. At 900 K it is still rising at one of those limits."]}, "run_times": {"this_property": ["r²SCAN+SOC single point with band energies (12 atoms, 4×4×4 k-mesh, bands at 88 k-points): 16 s on 16 vCPUs (AMD EPYC).", "r²SCAN+SOC single point with band energies (12 atoms, 4×4×4 k-mesh, bands at 78 k-points): 3 s on one H100 GPU.", "BoltzTraP2, band interpolation and Boltzmann transport (12 atoms, 12 bands, 134 irreducible k-points): 7 s on 4 vCPUs (AMD EPYC).", "BoltzTraP2, band interpolation and search for valleys (12 atoms, 12 bands, 134 irreducible k-points): 3 s on 4 vCPUs (AMD EPYC).", "Together these used 4.9 vCPU-minutes and 3 s of an H100."]}}